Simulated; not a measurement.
{"formula": "C8H14CuO12", "space_group": "P2_1", "property": "effective masses", "method": {"name": "r²SCAN+rVV10 without spin–orbit coupling or phonons, as the bare bands' conductivity masses, averaged over each edge's carriers at 300 K", "program": "The DFT code and BoltzTraP2 26.3.1"}, "notes": ["A carrier's mass is the harmonic mean over directions.", "The distance to the next band is the least at one k-point, among the states within 0.1 eV of the edge.", "A density-of-states mass is that of one band with both spins which would hold as many carriers.", "The moments are held in their order, which a real crystal may have lost at 300 K. Another order, even of nearly the same energy, can halve or double a heavy mass.", "Values are capped at 50 mₑ. A heavier mass is only rough, and the interpolation's noise can make it far too light.", "Coordinates of k are in the reciprocal axes of the conventional cell.", "The remaining notes are on the crystal's structure and ground state.", "r²SCAN binds monovalent Cu in oxides too weakly against divalent Cu and the metal, by about 0.1 eV for each Cu atom in our test against measurement. So it makes Cu₂O unstable against CuO and Cu, though the real one is stable.", "Without a U, the gap in r²SCAN+rVV10 of a compound with moments on an open d shell can be several times too narrow.", "r²SCAN+rVV10 can choose the wrong magnetic order, or give one to a crystal that really has none."], "caution": "Some of these results are doubtful; see the notes after them.", "values": {"electron_mass_mₑ": "over 50", "electron_masses_by_direction_mₑ": {"along b": "over 50", "at 3° from the normal to the bc plane": "over 50", "at 3° from c": "over 50"}, "electron_density_of_states_mass_mₑ": 18, "effective_density_of_conduction_states_at_300_K_per_cm3": 2e+21, "conduction_bottom_at": "near k = (0.5, 0.31, −0.5)", "distance_to_the_next_conduction_band_of_its_spin_eV": 0.0, "distance_to_the_conduction_bottom_of_the_other_spin_eV": 2.76, "hole_mass_mₑ": "over 50", "hole_masses_by_direction_mₑ": {"along b": "over 50", "at 5° from the normal to the ab plane": "over 50", "at 5° from a": "over 50"}, "hole_density_of_states_mass_mₑ": 16, "effective_density_of_valence_states_at_300_K_per_cm3": 1.6e+21, "valence_top_at": "zone-boundary point k = (0.5, 0, 0)", "distance_to_the_next_valence_band_of_its_spin_eV": 0.0, "distance_to_the_valence_top_of_the_other_spin_eV": 0.3}, "structure": {"cell": {"a": 7.529, "b": 10.064, "c": 7.907, "beta": 93.15}, "sites": [["Cu", "2a", 0.2267, 0.0008, 0.2409], ["H", "2a", -0.0078, 0.1595, 0.6437], ["H", "2a", 0.0591, 0.5469, 0.1938], ["H", "2a", 0.059, 0.7408, -0.0113], ["H", "2a", 0.0934, 0.402, 0.8745], ["H", "2a", 0.0763, 0.8695, 0.5654], ["H", "2a", 0.1403, 0.6028, 0.6469], ["H", "2a", 0.2085, 0.4888, 0.5316], ["H", "2a", 0.3101, 0.4993, 0.0237], ["H", "2a", 0.3844, 0.3973, 0.897], ["H", "2a", 0.3864, 0.2685, 0.1713], ["H", "2a", 0.4359, 0.1432, 0.777], ["H", "2a", 0.4415, 0.4412, 0.3882], ["H", "2a", 0.4444, 0.5917, 0.661], ["H", "2a", 0.492, 0.3204, 0.5451], ["C", "2a", 0.0054, 0.1413, 0.7797], ["C", "2a", 0.0863, 0.7516, 0.1257], ["C", "2a", 0.1825, 0.2554, 0.3428], ["C", "2a", 0.1974, 0.1292, 0.8402], ["C", "2a", 0.2879, 0.7451, 0.1549], ["C", "2a", 0.3187, 0.8428, 0.6467], ["C", "2a", 0.3777, 0.2455, 0.3061], ["C", "2a", 0.4938, 0.3406, 0.4098], ["O", "2a", 0.0282, 0.8794, 0.1795], ["O", "2a", 0.0894, 0.1505, 0.3174], ["O", "2a", 0.1206, 0.3631, 0.3904], ["O", "2a", 0.2009, 0.8747, 0.5224], ["O", "2a", 0.2446, 0.1037, 0.9868], ["O", "2a", 0.2469, 0.5611, 0.6072], ["O", "2a", 0.2821, 0.4164, 0.9626], ["O", "2a", 0.2791, 0.8196, 0.7907], ["O", "2a", 0.3112, 0.1506, 0.7224], ["O", "2a", 0.364, 0.6353, 0.148], ["O", "2a", 0.3717, 0.853, 0.1854], ["O", "2a", 0.4237, 0.1092, 0.3356]], "relaxed_in": "r²SCAN+rVV10", "starting_structure": "a measured one from the Crystallography Open Database"}, "ground_state": {"method": "r²SCAN+rVV10", "program": "dft", "energy_above_hull_meV_per_atom": 110, "magnetic_order": "ferromagnetic", "kind_of_order_is_decided_in_this_method": false}, "notes_on_the_results": {"notes": ["The conduction band comes within 0.02 eV of its bottom at a point near k = (0.42, 0.22, −0.17) too.", "Electrons, whose edge lies at a point near k = (0.5, 0.31, −0.5): 91 mₑ along b, 160 at 3° from the normal to the bc plane and 1200 at 3° from c, with a harmonic mean of 170. Their band comes within 0.02 eV of that edge at a point near k = (0.42, 0.22, −0.17), where the gap counts as direct. Their density-of-states mass, that of one band with both spins which would hold as many carriers as all their valleys do, is 18.4 mₑ. At the edge's own wavevector, the next band of its spin lies 0.01 eV higher. Among the states within 0.1 eV of the edge, that vertical distance falls to zero. The other spin's edge lies about 2.76 eV higher.", "The valence band comes within 0.02 eV of its top at a point near k = (0.42, 0.22, −0.17) too.", "Holes, whose edge lies at the zone-boundary point k = (0.5, 0, 0): 85 mₑ along b, 150 at 5° from the normal to the ab plane and 340 at 5° from a, with a harmonic mean of 140. Their band comes within 0.02 eV of that edge at a point near k = (0.42, 0.22, −0.17), where the gap counts as direct. Their density-of-states mass, that of one band with both spins which would hold as many carriers as all their valleys do, is 16.0 mₑ. At the edge's own wavevector, the next band of its spin lies 0.03 eV lower. Among the states within 0.1 eV of the edge, that vertical distance falls to zero. The other spin's edge lies about 0.30 eV lower.", "HSE06 puts the conduction bottom at zone-boundary point k = (0.5, 0.5, −0.5), so the electrons' masses may differ from these.", "The gap of these bands, 1.87 eV, is well under HSE06's, 4.60, but HSE06 can overstate the gaps of such compounds, so either may be the nearer.", "A check of the slopes at some points suggests that the interpolation makes the holes about 10% too light.", "The remaining notes are on the crystal's structure and ground state.", "Its volume ends 6% smaller than in the measured structure from which it began. The calculation leaves out thermal and zero-point expansion.", "The magnetic order is undecided, since the lowest states are too close to rank with confidence. The spins lie 7.1 Å or more apart and hardly couple, so they would be paramagnetic at all but the lowest temperatures."], "on_the_method": {"known_error": "We have no test on magnets or on bands as narrow as its electrons' and holes', whose masses depend strongly on the functional, and whose real carriers often hop as small polarons."}}, "run_times": {"this_property": ["r²SCAN+rVV10 single point with band energies, 5 runs (70 atoms, 72 k-points, spin-polarised): from 2.5 min (bands at 2 k-points) to 9.1 min (bands at 320 k-points) on 16 vCPUs (Intel Xeon), summing to 25 min.", "BoltzTraP2, band interpolation and Boltzmann transport (70 atoms, 6 bands, 36 irreducible k-points): 2 s on 4 vCPUs (AMD EPYC).", "Together these used 6.7 vCPU-hours."]}}